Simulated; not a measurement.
{"formula": "BaPt2O6", "space_group": "P-31m", "property": "plasma frequency and Fermi velocity", "method": {"name": "r²SCAN", "program": "The DFT code and BoltzTraP2 26.3.1", "known_error": "In our tests on 28 metals, its plasma frequencies missed the measured ones by 13% in the median and were mostly too high, most of all in the magnets Fe and FeSn, at 1.7 and 2.6 times the measured."}, "notes": ["BoltzTraP2 interpolated the bands from 5096 irreducible k-points. The sums over the Fermi surface are at 300 K, without spin–orbit coupling. The plasma frequency is Drude's, unscreened. All electrons are taken to have one mean free path λ, which isn't calculated. Correlations that make electrons heavier are left out.", "These are the figures of the magnetic order that is given, and can change much with that order.", "The remaining notes are on the crystal's structure and ground state.", "Without a U, r²SCAN can turn an insulating oxide or halide with moments into a metal.", "The magnetic orders were compared without spin–orbit coupling, which is strong on Pt, and can change which is lowest.", "r²SCAN can give a metal moments that are too large, or that the real one lacks, and can choose the wrong order."], "caution": "Some of these results are doubtful; see the notes after them.", "values": {"plasma_frequency_eV": 0.5, "rms_fermi_velocity_1e5_m_per_s": 1.72, "resistivity_times_mean_free_path_1e-16_ohm_m2": 380, "lowest_plasma_frequency_eV": 0.03, "highest_plasma_frequency_eV": 0.61, "resistivity_times_mean_free_path_along_best_axis_1e-16_ohm_m2": 254, "resistivity_times_mean_free_path_along_worst_axis_1e-16_ohm_m2": null}, "structure": {"cell": {"a": 5.273, "c": 5.731}, "sites": [["Ba", "1a", 0, 0, 0], ["Pt", "2d", "1/3", "2/3", 0.5], ["O", "6k", 0.3779, 0, 0.3107]], "relaxed_in": "r²SCAN", "starting_structure": "a calculated one from the Open Quantum Materials Database"}, "ground_state": {"method": "r²SCAN", "program": "dft", "energy_above_hull_meV_per_atom": 45, "magnetic_order": "antiferromagnetic"}, "notes_on_the_results": {"notes": ["The plasma frequency is 0.61 eV in the ab plane and 0.03 along c, with a root mean square of 0.50. On their own k-mesh, these sums have 0.049 states per eV and atom at the Fermi level.", "The resistivity times λ is 254 × 10⁻¹⁶ Ω m² in the ab plane and 38000 along c, with a harmonic mean of 380. A product of over 999 isn't given as a value, since it is only rough, and the k-mesh's noise can make it far too low.", "A plasma frequency under 0.2 eV may be mostly the k-mesh's noise.", "In this method it has few carriers, whose number rests on a slight overlap of the bands, so these figures are only rough.", "The remaining notes are on the crystal's structure and ground state.", "The Pt ions lie on a symmetry axis and, by a rough count from the net moment, may have their d level partly filled, and no run started from a Jahn–Teller distortion that alternates from ion to ion. So r²SCAN could have missed a gap that needs such a distortion, or an order of the orbitals or charges.", "Spin–orbit coupling takes the ground state's density of states at the Fermi level from 0.08 to 0.40 per eV per atom."]}, "run_times": {"this_property": ["r²SCAN single point with band energies, 21 runs (18 atoms, 384 k-points, spin-polarised): from 22 s (bands at 43 k-points) to 1.8 min (bands at 637 k-points) on 16 vCPUs (AMD EPYC), summing to 24 min.", "BoltzTraP2, band interpolation and Boltzmann transport, 5 runs (18 atoms, 12 bands): from 4 s (43 irreducible k-points) to 25 s (1,794 irreducible k-points) on 4 vCPUs (AMD EPYC), summing to 44 s.", "BoltzTraP2, band interpolation and Boltzmann transport (18 atoms, 12 bands, 5,096 irreducible k-points): 1.9 min on 32 vCPUs (AMD EPYC).", "Together these used 7.5 vCPU-hours."]}}